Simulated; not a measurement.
{"formula": "FeTaTe4", "space_group": "C2/m", "property": "magnetic ground state among collinear orders", "method": {"name": "r²SCAN+rVV10", "program": "dft", "known_error": "On metals of V to Ni other than oxides and halides in our tests, it told rightly whether a magnet has a net moment or is an antiferromagnet in 82 of 96, made strong magnets' net moments 14% too large on average, and gave moments to 13 of 22 that have no magnetic order. Its competing phases and elements may have used any of our builds. Put on one zero, their energies agreed within 0.13 meV per atom in nine of ten, but about one magnetic run in fifty ended in another state."}, "notes": ["The moments are spins alone, and a site's is that within a sphere whose radius is about 0.4 of its atom's shortest bond.", "A label such as Te2 counts that element's sites, in the structure's order.", "The values with spin–orbit coupling rest on a further run, with no atom moved and the spins started along c. All the others leave it out.", "Plain r²SCAN's moments in the antiferromagnetic metals that we tested were about right where the measured ones are large, but 1 to 2 μB too high where those are about 2 μB or less. Plain r²SCAN also gives moments, small or large, to many metals that have no magnetic order."], "caution": "Some of these results are doubtful; see the notes after them.", "structure": {"cell": {"a": 15.408, "b": 3.668, "c": 12.569, "beta": 119.96}, "sites": [["Fe", "4i", 0.2428, 0, 0.3476], ["Ta", "4i", 0.2453, 0, 0.8339], ["Te", "4i", 0.141, 0, 0.9738], ["Te", "4i", 0.1564, 0, 0.4864], ["Te", "4i", 0.3928, 0, 0.7819], ["Te", "4i", 0.3972, 0, 0.3121]], "relaxed_in": "r²SCAN+rVV10", "starting_structure": "a calculated one from the Open Quantum Materials Database"}, "values": {"magnetic_order": "antiferromagnetic", "kind_of_order_is_decided_in_this_method": true, "net_moment_μB_per_formula_unit": 0.0, "site_moments_μB": {"Fe": [1.83, -1.83], "Ta": [0.13, -0.13], "Te2": [0.21, -0.21], "Te3": [0.04, -0.04]}, "with_spin_orbit": {"sizes_of_spin_moments_μB": {"Fe": 1.84, "Te": {"from": 0.0, "to": 0.2}}}, "without_it_on_the_same_k_points": {"sizes_of_spin_moments_μB": {"Fe": 1.83, "Te": {"from": 0.0, "to": 0.21}}}, "list_of_orders": [{"order": "the ground state's order (spins opposed in none of the Fe–Fe pairs at 3.67 Å, none at 4.15 Å, all at 6.89 Å and none at 8.18 Å)", "energy_meV_per_magnetic_atom": -7.4}, {"order": "spins opposed in none of the Fe–Fe pairs at 3.67 Å, none at 4.15 Å, all at 6.89 Å and all at 8.18 Å", "energy_meV_per_magnetic_atom": -6.6}, {"order": "spins opposed in none of the Fe–Fe pairs at 3.67 Å, none at 4.15 Å, none at 6.89 Å and all at 8.18 Å", "energy_meV_per_magnetic_atom": -2.0}, {"order": "parallel spins", "energy_meV_per_magnetic_atom": 0}, {"order": "spins opposed in all of the Fe–Fe pairs at 3.67 Å, half at 4.15 Å, none at 6.89 Å and all at 8.18 Å", "energy_meV_per_magnetic_atom": 23}]}, "ground_state": {"method": "r²SCAN+rVV10", "program": "dft", "energy_above_hull_meV_per_atom": 20}, "notes_on_the_results": {"notes": ["By their coarse meshes of k-points, the list's energies can be several meV off.", "Spins are parallel out to 6.64 Å, and opposed in all of the Fe–Fe pairs at 6.87 Å and in none at 7.34 Å.", "This is the lowest state found from 20 collinear starts. The list's distances and energies, per Fe, are from rougher runs with fewer k-points, on the structure relaxed from parallel spins. With the two compared states relaxed and with the full k-points, this state lies 6.9 meV per Fe below parallel spins. The list leaves out further states, from +11.2 up."]}}